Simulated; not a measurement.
{"formula": "CsNi(CN)2Cl", "space_group": "I4/mmm", "property": "electric field gradients and quadrupole couplings", "method": {"name": "r²SCAN", "program": "our DFT code", "known_error": "In our tests on 74 crystals, none a known magnet or with a U, 83 quadrupole couplings lay typically 10% from the measured ones, but small ones can be far off, and in four salts with nearly degenerate d orbitals Fe's Mössbauer splittings were mostly 1.6 to 3 times too large."}, "notes": ["The gradients are for atoms at rest. Vzz is the tensor's principal value of largest size. A coupling is the size of eQVzz/h, for the isotope's tabulated quadrupole moment Q (Stone, IAEA, INDC(NDS)-0833, 2021). A site's number counts its element's sites in the structure's order.", "The gradients are those of the magnetic state, whose order, uneven filling of the orbitals or slight distortion can give a site a gradient or an asymmetry that the structure's symmetry forbids. Where it makes a site's atoms differ, the largest is given. An NQR line leaves out the hyperfine field of that order, which would split it.", "The remaining notes are on the crystal's structure and ground state.", "r²SCAN can choose the wrong magnetic order, or give one to a crystal that really has none."], "caution": "Some of these results are doubtful; see the notes after them.", "structure": {"cell": {"a": 7.095, "c": 11.077}, "sites": [["Cs", "4d", 0, 0.5, 0.25], ["Ni", "2a", 0, 0, 0], ["Ni", "2b", 0, 0, 0.5], ["C", "8h", 0.1825, 0.1825, 0], ["N", "8h", 0.2983, 0.2983, 0], ["Cl", "4e", 0, 0, 0.2771]], "relaxed_in": "r²SCAN", "starting_structure": "a calculated one from the Open Quantum Materials Database"}, "values": {"sites": {"Cs": {"Vzz_1e21_V_per_m2": 6.13, "asymmetry": 0.0, "isotope": "133Cs", "quadrupole_coupling_size_MHz": 0.508, "highest_NQR_line_MHz": 0.109}, "Ni1": {"Vzz_1e21_V_per_m2": -8.85, "asymmetry": 0.0, "isotope": "61Ni", "quadrupole_coupling_size_MHz": 34.7, "highest_NQR_line_MHz": 17.3}, "Ni2": {"Vzz_1e21_V_per_m2": 5.0, "asymmetry": 0.0, "isotope": "61Ni", "quadrupole_coupling_size_MHz": 19.6, "highest_NQR_line_MHz": 9.79}, "C": {"Vzz_1e21_V_per_m2": -5.48, "asymmetry": 0.09}, "N": {"Vzz_1e21_V_per_m2": -5.77, "asymmetry": 0.18, "isotope": "14N", "quadrupole_coupling_size_MHz": 2.85, "highest_NQR_line_MHz": 2.27}, "Cl": {"Vzz_1e21_V_per_m2": 8.83, "asymmetry": 0.0, "Vzz_axis": "along c (towards a neighbouring Ni)", "isotope": "35Cl", "quadrupole_coupling_size_MHz": 17.4, "highest_NQR_line_MHz": 8.72}}}, "ground_state": {"method": "r²SCAN", "program": "our DFT code", "energy_above_hull_meV_per_atom": 149, "magnetic_order": "antiferromagnetic"}, "notes_on_the_results": {"notes": ["By Löwdin's projections, Cl's p orbital along the axis of Vzz holds 1.79 electrons, and the two across it 1.87 each on average. These counts move charge from anions to cations, so they compare only between sites with like neighbours, and to about 0.03 electron. In our tests an imbalance of under 0.2 electron followed the gradient poorly.", "The gradient at Ni1 and Ni2 is less sure than the known error says. In our repeats of gradients over 0.3 × 10²¹ V/m² that passed our other checks, our DFT code's and VASP's sizes differed by over a quarter at 17 of 48 sites of Ni and 12 of 44 of Ir, against 4% of all others.", "The remaining notes are on the crystal's structure and ground state.", "Without a U, the gap in r²SCAN of a compound with moments on an open d shell can be several times too narrow."]}, "run_times": {"this_property": ["Our DFT code, r²SCAN single point with electric field gradients (28 atoms, 64 k-points, spin-polarised): 31 s on 16 vCPUs (AMD EPYC).", "Our DFT code, r²SCAN single point (28 atoms, 64 k-points, spin-polarised): 36 s on 16 vCPUs (AMD EPYC).", "Together these used 18 vCPU-minutes."]}}